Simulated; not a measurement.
{"formula": "CdSnSbP", "space_group": "Cc", "property": "surface energy and band edges", "of": {"face": "(1 1 0)", "terminations": ["Cd, with P at 0.49 Å beneath it as cut", "Sb, with Cd at 0.69 Å, Sb at 1.35 Å and Sn at 2.22 Å beneath it as cut"]}, "method": {"name": "r²SCAN+rVV10 on a slab, with HSE06 for the band edges that are marked so", "program": "dft", "known_error": "We haven't tested such a face's values against measurement."}, "notes": ["The surface stress is rough: in our test on one face of a metal, it went from 0.8 to 1.9 N/m with the mesh and the thickness.", "The cut breaks 4.7 Cd–Sb (2.81 to 2.83 Å), 2.4 Cd–P (2.57 Å) and 2.4 Sn–Sb (2.80 Å) bonds per nm², for the two new faces together.", "The slab's two sides differ, so its energy and stress are their means, and any pair of numbers is in the order of the terminations.", "The slab is bare and stoichiometric. A learned potential (PET-OMat) chose its cut and starting positions, from which r²SCAN+rVV10 relaxed it, with its middle held. A reconstruction may have been missed.", "The values leave out spin–orbit coupling."], "caution": "Some of these results are doubtful; see the notes after them.", "values": {"mean_surface_energy_J_per_m2": 0.66, "ionisation_energy_eV": null, "electron_affinity_eV": null, "mean_tensile_surface_stress_averaged_over_directions_N_per_m": 1.2, "outer_atoms_move_out_from_slab_middle_A": [{"Cd": -0.86}, {"Sb": -0.07}]}, "structure": {"cell": {"a": 8.801, "b": 8.81, "c": 7.432, "beta": 125.24}, "sites": [["Cd", "4a", 0, 0.1485, 0], ["Sn", "4a", 0.0355, 0.3877, 0.5012], ["Sb", "4a", 0.1457, 0.121, 0.7504], ["P", "4a", 0.1446, 0.3806, 0.251]], "relaxed_in": "r²SCAN+rVV10", "starting_structure": "a calculated one from the Open Quantum Materials Database", "slab": {"atoms": 32, "thickness_A": 22.3, "surface_cell": {"a": 6.23, "b": 7.43, "gamma": 114.1}}}, "ground_state": {"method": "r²SCAN+rVV10", "program": "dft", "energy_above_hull_meV_per_atom": 20, "magnetic_order": "none"}, "notes_on_the_results": {"notes": ["Once relaxed, the slab seems to have an electric field inside, which tilts its levels from one face to the other. So its levels are unreliable, and aren't given as values.", "Relaxing forms new Sb–Sb bonds of 3.01 Å.", "The slab has no gap, because its faces have states of their own or charge passes between them. Moments or a larger reconstruction could open a gap and lower the energy.", "Another cut of this face gives 0.63 J/m², as the mean of its two sides.", "The remaining notes are on the crystal's structure and ground state.", "In r²SCAN+rVV10, a gap as narrow as this crystal's is often half the real one, or less."]}, "run_times": {"this_property": ["The learned potential PET-OMat, first guess at the structure, which DFT may not use (8 atoms): 8 s on 4 vCPUs (Intel Xeon).", "The learned potential PET-OMat, screening and relaxations of candidate slabs, 4 runs (at most 128 atoms): from 51 s (1 face) to 3.0 min (13 faces) on 16 vCPUs, summing to 6.4 min.", "r²SCAN+rVV10 single point, 36 runs: from 20 s (16 atoms, 90 k-points) to 6.6 min (64 atoms, 36 k-points, cell with vacuum) on 16 vCPUs (AMD EPYC), summing to 68 min.", "r²SCAN+rVV10 single point, 4 runs (8 atoms): from 24 s (150 k-points) to 34 s (140 k-points) on 4 vCPUs (AMD EPYC), summing to 2.0 min.", "r²SCAN+rVV10 relaxation in a fixed cell, 10 runs (cell with vacuum): from 58 s (24 atoms, 12 k-points, 6 steps) to 6.3 min (64 atoms, 18 k-points, 6 steps) on 16 vCPUs (AMD EPYC), summing to 23 min.", "HSE06 single point with band energies, 2 runs (8 atoms, 75 k-points): 61 s (bands at 4 k-points) and 77 s (bands at 5 k-points) on 16 vCPUs (Intel Xeon).", "r²SCAN+rVV10 single point with band energies (8 atoms, 75 k-points, bands at 1 k-point): 13 s on 4 vCPUs (AMD EPYC).", "r²SCAN+rVV10 single point with band energies, 3 runs (64 atoms, bands at 17 k-points, cell with vacuum): from 3.7 min (12 k-points) to 5.7 min (36 k-points) on 16 vCPUs (AMD EPYC), summing to 14 min.", "HSE06 single point (24 atoms, 12 k-points, cell with vacuum): 19 min on 16 vCPUs (AMD EPYC).", "HSE06 single point, 3 runs (48 atoms, cell with vacuum): from 35 min (6 k-points) to 74 min (8 k-points) on 32 vCPUs (AMD EPYC), summing to 2.6 h.", "Together these used 118 vCPU-hours.", "These runs were for 7 cuts of its faces together."]}}